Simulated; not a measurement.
{"formula": "Nb9PdAs7", "space_group": "P-6", "property": "plasma frequency and Fermi velocity", "method": {"name": "r²SCAN", "program": "The DFT code and BoltzTraP2 26.3.1", "known_error": "In our tests on 28 metals, its plasma frequencies missed the measured ones by 13% in the median and were mostly too high, most of all in the magnets Fe and FeSn, at 1.7 and 2.6 times the measured."}, "notes": ["BoltzTraP2 interpolated the bands from 228 irreducible k-points. The sums over the Fermi surface are at 300 K, without spin–orbit coupling. The plasma frequency is Drude's, unscreened. All electrons are taken to have one mean free path λ, which isn't calculated. Correlations that make electrons heavier are left out."], "values": {"plasma_frequency_eV": 1.51, "rms_fermi_velocity_1e5_m_per_s": 1.88, "resistivity_times_mean_free_path_1e-16_ohm_m2": 43.6, "lowest_plasma_frequency_eV": 1.13, "highest_plasma_frequency_eV": 2.08, "resistivity_times_mean_free_path_along_best_axis_1e-16_ohm_m2": 23.8, "resistivity_times_mean_free_path_along_worst_axis_1e-16_ohm_m2": 74.8}, "structure": {"cell": {"a": 16.726, "c": 3.569}, "sites": [["Nb", "3j", 0.018, 0.4681, 0], ["Nb", "3j", 0.2064, 0.6707, 0], ["Nb", "3j", 0.3624, 0.34, 0], ["Nb", "3j", 0.4056, 0.1601, 0], ["Nb", "3j", 0.5782, 0.3786, 0], ["Nb", "3k", 0.0084, 0.3124, 0.5], ["Nb", "3k", 0.046, 0.1335, 0.5], ["Nb", "3k", 0.1312, 0.7787, 0.5], ["Nb", "3k", 0.2612, 0.1716, 0.5], ["Pd", "3k", 0.18, 0.5181, 0.5], ["As", "1a", 0, 0, 0], ["As", "1d", "1/3", "2/3", 0.5], ["As", "1f", "2/3", "1/3", 0.5], ["As", "3j", 0.0433, 0.8232, 0], ["As", "3j", 0.1396, 0.4005, 0], ["As", "3j", 0.2188, 0.0396, 0], ["As", "3k", 0.0706, 0.5986, 0.5], ["As", "3k", 0.4471, 0.2918, 0.5], ["As", "3k", 0.4902, 0.1122, 0.5]], "relaxed_in": "r²SCAN", "starting_structure": "a measured one from the Crystallography Open Database"}, "ground_state": {"method": "r²SCAN", "program": "dft", "energy_above_hull_meV_per_atom": 36, "magnetic_order": "none"}, "notes_on_the_results": {"notes": ["The plasma frequency is 1.13 eV in the ab plane and 2.08 along c, with a root mean square of 1.51. On their own k-mesh, these sums have 0.42 states per eV and atom at the Fermi level.", "The resistivity times λ is 74.8 × 10⁻¹⁶ Ω m² in the ab plane and 23.8 along c, with a harmonic mean of 43.6."]}, "run_times": {"this_property": ["r²SCAN single point with band energies, 7 runs (51 atoms, 99 k-points): from 83 s (bands at 21 k-points) to 12 min (bands at 320 k-points) on 16 vCPUs (AMD EPYC), summing to 45 min.", "BoltzTraP2, band interpolation and Boltzmann transport, 4 runs (51 atoms): from 2 s (18 bands, 21 irreducible k-points) to 3 s (19 bands, 228 irreducible k-points) on 4 vCPUs (Intel Xeon), summing to 10 s.", "Together these used 12 vCPU-hours."]}}